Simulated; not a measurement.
{"formula": "InPO4·2H2O", "space_group": "P2_1/c", "property": "orbital make-up of the electronic states", "method": {"name": "r²SCAN, with Löwdin's projections of the states", "program": "our DFT code", "known_error": "In our tests on 61 crystals, our DFT code and VASP agreed within 0.05 eV on a centre and 1 point on a share nine times in ten, but another choice of orbitals often changes a share by 10 to 60% of itself, and typically moves a centre by 0.1 eV, or by 0.3 for an early metal's d and 0.7 for a metal's p."}, "notes": ["Our DFT code projects the states on free atoms' orbitals, made orthogonal by Löwdin's method, and our own script averages over energy, so counts and shares are approximate.", "A shell's centre is the mean energy of the middle 80% of its filled states, over all its element's atoms, and its marks are the means around their 10% and 90% points. Its count includes its share of the bonds, so a formally empty shell has one too.", "What a shell has below the lowest energy that is counted, as in the 2s bands of N, O and F, is left out, so its count can be short.", "Energies are from the valence-band top, and states are counted down to −12 eV, or −17 for In 5s. A shell may have gaps between its marks, so its centre is a mean and needn't be a level. Weight in a distant band can pull a mark far out, and the centre too.", "The shares of the highest filled and the lowest empty state are means over any states that are degenerate with them. Those within 0.3 eV can differ, since a flatter band nearby can outweigh that state.", "The rest of the states lies in shells that aren't named, such as most elements' outer s, or in no orbital, as between the atoms.", "These states are calculated without spin–orbit coupling, which would split In 5p.", "The remaining notes are on the crystal's structure and ground state.", "The gap in r²SCAN is typically 20 to 30% too narrow, by our tests."], "structure": {"cell": {"a": 5.385, "b": 10.392, "c": 10.083, "beta": 118.81}, "sites": [["In", "4e", 0.123, 0.1714, 0.2112], ["H", "4e", 0.0869, 0.0393, 0.7418], ["H", "4e", 0.3752, 0.1547, 0.5289], ["H", "4e", 0.3588, 0.5466, 0.289], ["H", "4e", 0.4035, 0.6857, 0.0257], ["P", "4e", 0.2675, 0.6431, 0.6742], ["O", "4e", 0.06, 0.6666, 0.7363], ["O", "4e", 0.161, 0.7091, 0.5192], ["O", "4e", 0.1506, 0.5501, 0.2401], ["O", "4e", 0.2962, 0.0034, 0.1601], ["O", "4e", 0.42, 0.1378, 0.4471], ["O", "4e", 0.4413, 0.2012, 0.7147]], "relaxed_in": "r²SCAN", "starting_structure": "a calculated one from the Materials Project"}, "values": {"filled_shells": {"In 5s": {"electrons_per_atom": 0.5, "centre_eV": -6.07, "lower_mark_eV": -8.0, "upper_mark_eV": -2.7}, "In 5p": {"electrons_per_atom": 0.7, "centre_eV": -4.19, "lower_mark_eV": -6.9, "upper_mark_eV": -1.7}, "H 1s": {"electrons_per_atom": 0.4, "centre_eV": -6.54, "lower_mark_eV": -7.5, "upper_mark_eV": -3.8}, "P 3p": {"electrons_per_atom": 1.0, "centre_eV": -4.51, "lower_mark_eV": -6.2, "upper_mark_eV": -2.2}, "O 2p": {"electrons_per_atom": 5.0, "centre_eV": -2.69, "lower_mark_eV": -6.7, "upper_mark_eV": -0.3}}, "shares_within_0.3_eV_of_the_valence_band_top_percent": {"O 2p": 98, "the rest": 2}, "shares_within_0.3_eV_of_the_conduction_band_bottom_percent": {"In 5s": 42, "H 1s": 15, "O 2p": 8, "In 5p": 2, "the rest": 33}, "shares_of_the_highest_filled_state_percent": {"O 2p": 98, "the rest": 1}, "shares_of_the_lowest_empty_state_percent": {"In 5s": 42, "H 1s": 17, "O 2p": 6, "In 5p": 1, "the rest": 35}}, "ground_state": {"method": "r²SCAN", "program": "our DFT code", "energy_above_hull_meV_per_atom": 0, "magnetic_order": "none"}, "run_times": {"this_property": ["Our DFT code, r²SCAN single point with density of states (48 atoms, 45 k-points, 462-point k-mesh for the density of states): 1.7 min on 16 vCPUs (AMD EPYC)."]}}